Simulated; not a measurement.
{"material": "amorphous Al₂Hf₂O₇ on GaN", "family": "amorphous insulators on GaN and silicon carbide", "design": {"channel": "GaN", "host": "Hf", "guest": "Al", "share": 0.5, "nitrogen": 0}, "what": "one cell of amorphous Al₂Hf₂O₇", "formula": "Al20Hf20O70", "method": "Quenched from the melt with the learned potential PET-MAD, which also gave the vibrations, and relaxed with its cell in r²SCAN (our DFT code). The gap with vibrations is from one snapshot, so its difference from the gap at rest is noisy. A gap is at Γ. It passes over one filled level for every 20 anions, and up to as many empty ones that are spread over fewer than ten atoms. The optical permittivity is from r²SCAN in VASP.", "check_against_measurements": {"summary": "Barriers for holes were compared with 18 photoemission values from three groups, mostly of simple oxides on GaN. A change of insulator within one group's values was 0.63 eV off, against 1.03 eV for predicting no change, but among the metal oxides alone it was hardly better than predicting no change. Barriers for electrons failed the same check (1.6 eV off, no better than no change), and oxynitrides, the interface's own dipole and the other properties are unchecked.", "properties": {"barrier for holes": {"bar": "missed, with an error in a change of 0.63 eV, where 0.5 was allowed and predicting no change gives 1.03", "least_change_taken_as_resolved": "0.65 eV"}}, "failed": {"barrier for electrons": "an error in a change of 1.63 eV, against a bar of 0.50 and 1.60 for predicting no change"}}, "known_limit": "Against 12 measured cases on GaN and SiC, ten of this method's conduction edges were within about 0.8 eV, as often high as low. MgO's was about 3 eV too low, and that of an oxide of Al and Ti 1.5 eV too high. So a change in the barrier for electrons between insulators was no better than predicting none.", "caveats": ["By our own rule, a cell is partly crystallised if its cations' strongest Bragg peak is over half a perfect crystal's. Glassy ones have 0.15 to 0.4 of it, and some lie between.", "The hybrid's gaps of these glasses can miss those of real films by about 2 eV either way. Silica's is 9.9 eV against a measured 8.9 (Afanas'ev and Stesmans, 2000), and MgO's barriers on GaN are 2.3 eV for holes and 0.1 for electrons, against a measured 1.2 and 2.8 (Supardan and colleagues, 2019)."], "quench_ps": 14.1, "partly_crystallised": false, "density_g_cm3": 6.654, "optical_permittivity_zz": 3.589, "gap_ev": {"r2scan": 4.716, "hse06": 5.81, "dielectric_dependent_pbe0": 6.842, "dielectric_dependent_pbe0_with_vibrations": 6.461}, "cations": {"Al": {"anions_around": 4.6, "median_bond_angstrom": 1.819}, "Hf": {"anions_around": 6.3, "median_bond_angstrom": 2.101}}, "largest_force_left_ev_angstrom": 0.022, "structure_from_learned_potential": {"lattice_angstrom": [[11.009, 0.0, 0.0], [0.0, 11.009, 0.0], [0.0, 0.0, 11.009]], "sites_fractional": [["Hf", 0.6261, 0.7214, 0.8617], ["O", 0.4359, 0.7488, 0.5163], ["O", 0.5634, 0.614, 0.722], ["Hf", 0.0367, 0.3309, 0.1599], ["Al", 0.4971, 0.4981, 0.6372], ["Hf", 0.9036, 0.743, 0.6022], ["O", 0.0018, 0.2458, 0.309], ["Al", 0.3671, 0.474, 0.8909], ["Al", 0.324, 0.3226, 0.0655], ["O", 0.5106, 0.3482, 0.5668], ["Al", 0.9129, 0.77, 0.9393], ["O", 0.3918, 0.6267, 0.9227], ["O", 0.9814, 0.8026, 0.4378], ["Al", 0.5022, 0.1413, 0.1474], ["Al", 0.3965, 0.2806, 0.6633], ["Al", 0.4752, 0.314, 0.3992], ["O", 0.8811, 0.2659, 0.5972], ["O", 0.7261, 0.8748, 0.2821], ["Al", 0.093, 0.8413, 0.7802], ["O", 0.0664, 0.507, 0.1743], ["O", 0.1843, 0.7573, 0.6018], ["O", 0.8484, 0.3463, 0.1333], ["O", 0.5321, 0.7597, 0.0359], ["Hf", 0.8742, 0.2917, 0.7985], ["O", 0.24, 0.0603, 0.2755], ["O", 0.9019, 0.6073, 0.9609], ["Al", 0.136, 0.7646, 0.4211], ["O", 0.0422, 0.2113, 0.7562], ["O", 0.7561, 0.7299, 0.7087], ["O", 0.5977, 0.2342, 0.0631], ["O", 0.5367, 0.8468, 0.7538], ["O", 0.6586, 0.5733, 0.9743], ["O", 0.2514, 0.884, 0.413], ["O", 0.4504, 0.4029, 0.775], ["Hf", 0.7995, 0.517, 0.0882], ["Hf", 0.3653, 0.0591, 0.4077], ["O", 0.7649, 0.8438, 0.9104], ["O", 0.8705, 0.0552, 0.4675], ["O", 0.3844, 0.9863, 0.5871], ["O", 0.9875, 0.9817, 0.2593], ["Al", 0.9946, 0.1021, 0.3689], ["O", 0.1425, 0.504, 0.7689], ["O", 0.8993, 0.4623, 0.7257], ["O", 0.0976, 0.1249, 0.5038], ["Hf", 0.6148, 0.7361, 0.5805], ["Hf", 0.7021, 0.3005, 0.5437], ["O", 0.9961, 0.7071, 0.7865], ["O", 0.3357, 0.2263, 0.4939], ["Hf", 0.5407, 0.8565, 0.2021], ["O", 0.5417, 0.671, 0.2778], ["Al", 0.9399, 0.4336, 0.5672], ["O", 0.2412, 0.2894, 0.6908], ["O", 0.5676, 0.5658, 0.4947], ["Al", 0.1794, 0.2582, 0.5437], ["O", 0.1691, 0.695, 0.0239], ["O", 0.6569, 0.9159, 0.5556], ["Hf", 0.1764, 0.5595, 0.5947], ["O", 0.6873, 0.3139, 0.7288], ["O", 0.1824, 0.962, 0.083], ["O", 0.7646, 0.6998, 0.4704], ["O", 0.5114, 0.9631, 0.3563], ["O", 0.3497, 0.5251, 0.5804], ["O", 0.3312, 0.6028, 0.1891], ["Al", 0.9927, 0.5409, 0.8379], ["O", 0.8283, 0.0705, 0.0327], ["O", 0.9924, 0.5935, 0.5611], ["O", 0.4432, 0.4205, 0.0291], ["O", 0.2097, 0.6214, 0.4137], ["O", 0.2193, 0.2935, 0.1765], ["Al", 0.7704, 0.0073, 0.895], ["Hf", 0.697, 0.0289, 0.3898], ["Hf", 0.9594, 0.0853, 0.6346], ["Hf", 0.3931, 0.6029, 0.3847], ["O", 0.0047, 0.9051, 0.9053], ["O", 0.0048, 0.3836, 0.9114], ["Al", 0.2182, 0.1255, 0.1276], ["Hf", 0.9947, 0.9916, 0.07], ["O", 0.8423, 0.0872, 0.7723], ["Al", 0.7558, 0.2075, 0.1049], ["O", 0.8284, 0.621, 0.2392], ["Al", 0.219, 0.8995, 0.233], ["O", 0.9199, 0.8158, 0.099], ["O", 0.5558, 0.0007, 0.1088], ["O", 0.8105, 0.4479, 0.4757], ["Al", 0.3184, 0.8413, 0.5624], ["Hf", 0.3097, 0.785, 0.9819], ["O", 0.1221, 0.7658, 0.2538], ["Al", 0.139, 0.337, 0.8145], ["O", 0.2439, 0.8497, 0.829], ["O", 0.7285, 0.1399, 0.2552], ["O", 0.3573, 0.8454, 0.1724], ["O", 0.6222, 0.1367, 0.5277], ["O", 0.0967, 0.3948, 0.5311], ["O", 0.2521, 0.3646, 0.9277], ["O", 0.4671, 0.167, 0.7442], ["Hf", 0.551, 0.0111, 0.6779], ["O", 0.3642, 0.1654, 0.0608], ["O", 0.7629, 0.2756, 0.9373], ["O", 0.6277, 0.0662, 0.8493], ["Hf", 0.5893, 0.2469, 0.8722], ["Hf", 0.8882, 0.7959, 0.2762], ["Al", 0.1694, 0.6272, 0.1699], ["O", 0.6447, 0.4887, 0.1865], ["O", 0.4603, 0.1848, 0.2992], ["O", 0.6326, 0.3556, 0.3811], ["Hf", 0.6954, 0.538, 0.3629], ["O", 0.9992, 0.9076, 0.6607], ["O", 0.0685, 0.1627, 0.0674], ["O", 0.4015, 0.4362, 0.341], ["Hf", 0.5051, 0.5809, 0.1055]]}, "structure_after_r2scan": {"lattice_angstrom": [[11.229, -0.155, 0.367], [-0.155, 10.964, -0.33], [0.367, -0.33, 10.623]], "sites_fractional": [["Hf", 0.6299, 0.7179, 0.8519], ["O", 0.4237, 0.7369, 0.5284], ["O", 0.5509, 0.6187, 0.6991], ["Hf", 0.0372, 0.3412, 0.1832], ["Al", 0.4773, 0.4972, 0.6184], ["Hf", 0.9048, 0.7203, 0.5828], ["O", 0.9819, 0.2579, 0.3349], ["Al", 0.3789, 0.4855, 0.904], ["Al", 0.338, 0.3804, 0.1347], ["O", 0.4986, 0.3388, 0.555], ["Al", 0.9074, 0.7786, 0.9283], ["O", 0.4321, 0.6391, 0.9237], ["O", 0.9882, 0.7799, 0.4139], ["Al", 0.4982, 0.1513, 0.1577], ["Al", 0.3792, 0.275, 0.6781], ["Al", 0.4933, 0.3217, 0.3834], ["O", 0.8656, 0.2512, 0.5892], ["O", 0.7167, 0.8649, 0.2808], ["Al", 0.0921, 0.8236, 0.7499], ["O", 0.0775, 0.5168, 0.1721], ["O", 0.1603, 0.7392, 0.5984], ["O", 0.849, 0.3511, 0.1619], ["O", 0.5956, 0.7551, 0.0469], ["Hf", 0.8725, 0.287, 0.7931], ["O", 0.2602, 0.0494, 0.2678], ["O", 0.9013, 0.6151, 0.9587], ["Al", 0.1472, 0.7675, 0.4093], ["O", 0.0294, 0.1916, 0.7281], ["O", 0.7466, 0.7232, 0.689], ["O", 0.6169, 0.2421, 0.0967], ["O", 0.5063, 0.8553, 0.8156], ["O", 0.6648, 0.5619, 0.9425], ["O", 0.2512, 0.8885, 0.4506], ["O", 0.4202, 0.4245, 0.757], ["Hf", 0.7958, 0.4925, 0.0512], ["Hf", 0.354, 0.0482, 0.4302], ["O", 0.7687, 0.8549, 0.8996], ["O", 0.8596, 0.0232, 0.4639], ["O", 0.3915, 0.981, 0.6133], ["O", 0.9956, 0.9919, 0.2485], ["Al", 0.9807, 0.1054, 0.3723], ["O", 0.1416, 0.5238, 0.7714], ["O", 0.9024, 0.4525, 0.7188], ["O", 0.0769, 0.1093, 0.5021], ["Hf", 0.6083, 0.727, 0.5585], ["Hf", 0.6944, 0.2946, 0.5499], ["O", 0.9788, 0.7003, 0.7689], ["O", 0.3041, 0.1963, 0.5432], ["Hf", 0.547, 0.8652, 0.1968], ["O", 0.5037, 0.6908, 0.266], ["Al", 0.9408, 0.4071, 0.5523], ["O", 0.228, 0.2892, 0.7415], ["O", 0.5631, 0.5563, 0.4603], ["Al", 0.1476, 0.2287, 0.6043], ["O", 0.2043, 0.6986, 0.9933], ["O", 0.6399, 0.9072, 0.5802], ["Hf", 0.1676, 0.5439, 0.578], ["O", 0.677, 0.3184, 0.7384], ["O", 0.1921, 0.9855, 0.0548], ["O", 0.7665, 0.6926, 0.4473], ["O", 0.5063, 0.9559, 0.37], ["O", 0.3404, 0.5066, 0.5462], ["O", 0.3323, 0.5602, 0.162], ["Al", 0.9861, 0.5451, 0.8265], ["O", 0.8338, 0.0894, 0.0426], ["O", 0.9935, 0.5678, 0.5333], ["O", 0.4711, 0.4141, 0.0093], ["O", 0.2137, 0.6186, 0.3984], ["O", 0.2125, 0.3056, 0.2106], ["Al", 0.7545, 0.0185, 0.9147], ["Hf", 0.6846, 0.0133, 0.411], ["Hf", 0.9381, 0.0568, 0.6302], ["Hf", 0.3889, 0.591, 0.3727], ["O", 0.0202, 0.8993, 0.8918], ["O", 0.9994, 0.3899, 0.9109], ["Al", 0.2281, 0.1489, 0.1358], ["Hf", 0.0046, 0.0051, 0.0601], ["O", 0.8282, 0.091, 0.7837], ["Al", 0.7599, 0.2093, 0.1515], ["O", 0.8389, 0.6116, 0.2196], ["Al", 0.2373, 0.9065, 0.1829], ["O", 0.9202, 0.8279, 0.0917], ["O", 0.5613, 0.0139, 0.1133], ["O", 0.807, 0.441, 0.4849], ["Al", 0.3101, 0.8356, 0.5983], ["Hf", 0.3369, 0.7989, 0.93], ["O", 0.1658, 0.7728, 0.2368], ["Al", 0.1527, 0.383, 0.856], ["O", 0.2518, 0.8454, 0.7728], ["O", 0.738, 0.1344, 0.2933], ["O", 0.3746, 0.8513, 0.1128], ["O", 0.6193, 0.1277, 0.5577], ["O", 0.0973, 0.3698, 0.5489], ["O", 0.2509, 0.4163, 0.9749], ["O", 0.4625, 0.1856, 0.7717], ["Hf", 0.5367, 0.0167, 0.7103], ["O", 0.3757, 0.2043, 0.0814], ["O", 0.7607, 0.3319, 0.9438], ["O", 0.6199, 0.086, 0.8768], ["Hf", 0.5843, 0.2697, 0.903], ["Hf", 0.8772, 0.7864, 0.268], ["Al", 0.1874, 0.6278, 0.14], ["O", 0.6491, 0.5006, 0.1761], ["O", 0.4595, 0.1758, 0.3229], ["O", 0.6468, 0.3455, 0.3688], ["Hf", 0.7234, 0.518, 0.351], ["O", 0.9861, 0.8875, 0.6477], ["O", 0.0782, 0.1803, 0.0746], ["O", 0.4196, 0.4171, 0.2907], ["Hf", 0.5259, 0.5894, 0.0946]]}, "run_times": ["r²SCAN and HSE06 on the channel's crystal in our DFT code (4 atoms): 11 s on 16 vCPUs (Intel Xeon).", "melt, quench and vibrations of the glass with PET-MAD, 6 runs (110 atoms): 1,183 to 3,055 s each on 4 vCPUs (AMD EPYC, Intel Xeon).", "r²SCAN relaxation of the glass in our DFT code, 6 runs (110 atoms): 103 to 421 s each on 16 vCPUs (AMD EPYC, Intel Xeon).", "levels of the glass in our DFT code, once with HSE06 and twice with dielectric-dependent PBE0, 6 runs (110 atoms): 289 to 497 s each on 16 vCPUs (AMD EPYC).", "melt and quench of the insulator on the channel with PET-MAD, 10 runs (287 atoms): 749 to 2,307 s each on 16 vCPUs (AMD EPYC, Intel Xeon).", "r²SCAN relaxation of the stack in our DFT code, 10 runs (377 atoms): 410 to 819 s each on 16 vCPUs (AMD EPYC, Intel Xeon)."]}